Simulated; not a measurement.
{"formula": "NaCdCl3", "space_group": "R-3", "property": "effective masses", "method": {"name": "r²SCAN+rVV10 without spin–orbit coupling or phonons, as the bare bands' conductivity masses, averaged over each edge's carriers at 300 K", "program": "The DFT code and BoltzTraP2 26.3.1", "known_error": "We have no test on bands as narrow as its holes', whose masses depend strongly on the functional, and whose real carriers often hop as small polarons, while in our tests the electrons' masses of 12 semiconductors were 8% off HSE06's."}, "notes": ["A carrier's mass is the harmonic mean over directions.", "The distance to the next band is the least at one k-point, among the states within 0.1 eV of the edge.", "Coordinates of k are in the reciprocal axes of the conventional cell.", "The remaining notes are on the crystal's structure and ground state.", "The gap of a halide in r²SCAN+rVV10 is typically 25 to 35% too narrow, by our tests."], "values": {"electron_mass_mₑ": 0.43, "electron_masses_by_direction_mₑ": {"in the ab plane": 0.43, "along c": 0.44}, "electron_density_of_states_mass_mₑ": 0.42, "effective_density_of_conduction_states_at_300_K_per_cm3": 6.9e+18, "conduction_bottom_at": "Γ", "distance_to_the_next_conduction_band_eV": 1.34, "hole_mass_mₑ": 4.7, "hole_masses_by_direction_mₑ": {"in the ab plane": 3.7, "along c": 11}, "hole_density_of_states_mass_mₑ": 14, "effective_density_of_valence_states_at_300_K_per_cm3": 1.3e+21, "valence_top_at": "near k = (0.37, −0.17, 0.32)", "distance_to_the_next_valence_band_eV": 0.0}, "structure": {"cell": {"a": 6.727, "c": 18.522}, "sites": [["Na", "6c", 0, 0, 0.1476], ["Cd", "6c", 0, 0, 0.3435], ["Cl", "18f", 0.0156, 0.3668, 0.9193]], "relaxed_in": "r²SCAN+rVV10", "starting_structure": "a calculated one, made by putting other elements into a structure from the Materials Project or the Crystallography Open Database and relaxing it with the learned potential PET-OMat"}, "ground_state": {"method": "r²SCAN+rVV10", "program": "dft", "energy_above_hull_meV_per_atom": 6, "magnetic_order": "none"}, "run_times": {"this_property": ["r²SCAN+rVV10 single point with band energies, 2 runs (10 atoms, 50 k-points): 7 s (bands at 1 k-point) and 18 s (bands at 40 k-points) on 4 vCPUs (Intel Xeon).", "r²SCAN+rVV10 single point with band energies, 4 runs (10 atoms, 50 k-points): from 10 s (bands at 281 k-points) to 24 s (bands at 320 k-points) on 16 vCPUs, summing to 55 s.", "BoltzTraP2, band interpolation and Boltzmann transport (10 atoms, 10 bands, 548 irreducible k-points): 9 s on 4 vCPUs (AMD EPYC).", "Together these used 17 vCPU-minutes."]}}